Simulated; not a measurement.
{"subject": "Diffusion of one Co adatom at a close-packed step of Pt(100)", "series": ["Adatoms at a close-packed step of Pt(100), in which the adatom changes", "Co adatoms at a close-packed step of metals' fcc (100) faces, in which the substrate's metal changes"], "substrate": "The cell has Pt₈₀ and one adatom, in 11.10 × 12.72 Å at 84°, and is 23.7 Å high. It was cut from the fcc crystal (a = 3.926 Å in r²SCAN+rVV10), with close-packed rows along x, and its lowest 40 atoms are held. The slab is the vicinal (9 1 1) face, whose straight steps have no kinks and lie only four or five rows apart. The clean slab was relaxed in each semilocal method, also from one random shake, which found nothing lower by over 0.02 eV. No other reconstruction was tried, whatever the real face does.", "method": {"r²SCAN+rVV10": "Plane-wave PAW in the DFT code, with a cutoff of 570 eV (the middle of a smooth one), 3 × 3 k-points centred on Γ, Gaussian smearing of 0.15 eV extrapolated to zero, and a dipole correction. Spin is collinear, with a free moment. Each site and saddle is converged to 0.03 eV/Å on DFT's own forces, and each saddle's DFT curvature along its path is negative or nearly zero, unless a doubt says otherwise. Forces had an SCF tolerance of 1e-6 eV an atom, which is looser than the default. Each energy had the default, and the program's search for lower electronic states.", "PBEsol": "Converged in the same way at its own lattice constant (-0.2%), with a cutoff of 420 eV. Its points began at r²SCAN+rVV10's, and it had no search of its own for other sites or paths.", "RPBE": "Converged in the same way at its own lattice constant (+1.7%), with a cutoff of 420 eV. Its points began at r²SCAN+rVV10's, and it had no search of its own for other sites or paths.", "search": "The learned potential PET-OMat-S v1.0.0, corrected to this case's 49 r²SCAN+rVV10 points, proposed the structures. From 25 unlike places it found 4 sites and traced 6 paths between sites, and 1 exchange with one surface atom, of which DFT followed the lowest if it came within about 0.6 eV of the hops. Every energy here is DFT's, but which sites a saddle joins, and the stability of each point in other directions, rest on that corrected potential.", "left_out": "The energies have no zero-point or thermal part, and no spin–orbit coupling. The cell is neutral, and the surface has no defects but those named."}, "known_errors": ["Against 5 measured barriers along steps, r²SCAN+rVV10's median error is 35% (0.27 eV), and against 10 measured Ehrlich–Schwoebel barriers it is 0.15 eV (120% of their mean size), with 0.68 eV the worst. PBEsol's are 39% and 136%, and RPBE's 30% and 98%. Always guessing the median measured value would err by 18% and 0.05 eV (44%), so both miss our marks. It was noticed afterwards that one measured descent probably counts from a trap at the step's brink. Counted so, r²SCAN+rVV10's median error falls to 0.10 eV (85%), which still misses. Real steps have kinks, at which descent can be easier. On flat faces, mostly of metals, r²SCAN+rVV10's barriers have a median error of 26% against 87 measurements, which misses our mark of 20%.", "Against 26 measured adsorption energies of metal atoms, nearly all on metals, r²SCAN+rVV10's median error is 26% (0.53 eV; always guessing the measured median gives 15%), and it binds too strongly in 21. That misses our mark of 10%.", "A harder search from other starts, begun on another potential, was made for 7 random cases of this sort (1 slower one had not ended, and may do worse). It changed none of 27 barriers by over 0.03 eV, and 1 more had a value in only one of the searches. Rearranged structures are only met by chance, and it met one over 0.1 eV below the usual search's lowest in none of those cases.", "In 4 random cases at steps, one more layer with a finer k-mesh and more vacuum changed barriers by a mean of 0.02 eV (4% of their mean size) and at most 0.05 eV, and adsorption energies by a mean of 0.01 eV (1% or less of their mean size) and at most 0.01 eV. It changed one case's Ehrlich–Schwoebel barriers by more, from +0.09 to -0.06 eV by a hop, and from -0.07 to -0.16 by exchange. Wider terraces weren't tried. "], "meanings": "An adsorption energy is from the clean slab and the free atom, and is negative where the atom binds. The terrace's hop runs along the step, between the first and second rows behind the edge's own. A barrier for descending counts from the lowest site at the brink, or from the terrace's if the brink has none. An Ehrlich–Schwoebel barrier is the descent's saddle less that of the terrace's hop. In an exchange the adatom takes the place of an atom of the edge, and pushes it out to the step's foot. Exchange on the terrace and along the foot isn't covered, though on some (100) faces it is the terrace's easier move.", "doubts": ["Some of these results are doubtful; see the notes after them."], "energies_eV": {"barrier for hopping on the terrace": {"r²SCAN+rVV10": 1.023, "PBEsol": 1.149, "RPBE": 0.959}, "barrier for hopping along the step's foot": {"r²SCAN+rVV10": 0.692, "PBEsol": 0.841, "RPBE": 0.695}, "barrier for descending by a hop": {"r²SCAN+rVV10": 1.089, "PBEsol": 1.184, "RPBE": 0.956}, "Ehrlich–Schwoebel barrier, by a hop": {"r²SCAN+rVV10": 0.223, "PBEsol": 0.122, "RPBE": 0.098}, "barrier for descending by exchange": {"r²SCAN+rVV10": 0.835, "PBEsol": 0.842, "RPBE": 0.636}, "Ehrlich–Schwoebel barrier, by exchange": {"r²SCAN+rVV10": -0.031, "PBEsol": -0.22, "RPBE": -0.222}, "energy at the step's foot, from the terrace": {"r²SCAN+rVV10": -0.166, "PBEsol": -0.189, "RPBE": -0.131}, "adsorption energy at the step's foot": {"r²SCAN+rVV10": -5.138, "PBEsol": -5.501, "RPBE": -4.213}}, "agreement_between_methods": ["The barrier for hopping along the step's foot spans 0.149 eV among these 3 methods, or 20% of their mean size.", "The adsorption energy at the step's foot spans 1.288 eV among these 3 methods, or 26% of their mean size.", "Of descent by a hop and descent by exchange, descent by exchange is lower in r²SCAN+rVV10, PBEsol and RPBE.", "They agree on the sign of each energy that more than one of them gives."], "rates_per_second": {"about": "At 25, 100, 250 and 400 °C, for crossing one copy of that saddle from the site that its barrier counts from, by transition-state theory with no tunnelling or recrossing. Every method takes r²SCAN+rVV10's prefactors, which treat the adatom alone, on a held slab, as a quantum harmonic oscillator. The prefactors haven't been checked against measurements, and an error of 0.1 eV in a barrier changes a rate 49-fold at 25 °C and 5.6-fold at 400 °C.", "hopping on the terrace": {"prefactor": "4.9e12, 4.9e12, 4.9e12, 4.8e12 (from vibrations of 5.3, 5.4 and 5.7 THz at the site, and 5.2 and 6.6 THz across the saddle)", "r²SCAN+rVV10": "2.5e-5, 7.5e-2, 6.8e2, 1.1e5", "PBEsol": "1.9e-7, 1.5e-3, 4.1e1, 1.2e4", "RPBE": "3.0e-4, 5.5e-1, 2.8e3, 3.2e5", "fastest_over_slowest": "1.6e3, 3.7e2, 68, 26"}, "hopping along the step's foot": {"prefactor": "6.6e12, 6.5e12, 6.5e12, 6.4e12 (from vibrations of 4.7, 5.2 and 5.9 THz at the site, and 3.3 and 6.9 THz across the saddle)", "r²SCAN+rVV10": "1.3e1, 2.9e3, 1.4e6, 4.2e7", "PBEsol": "4.0e-2, 2.9e1, 5.1e4, 3.3e6", "RPBE": "1.2e1, 2.7e3, 1.3e6, 4.0e7", "fastest_over_slowest": "3.3e2, 1.0e2, 27, 13"}, "descending by a hop": {"prefactor": "5.0e12, 5.0e12, 4.9e12, 4.9e12 (from vibrations of 5.1, 5.4 and 5.7 THz at the site, and 5.0 and 6.3 THz across the saddle)", "r²SCAN+rVV10": "2.0e-6, 9.7e-3, 1.6e2, 3.5e4", "PBEsol": "4.9e-8, 5.1e-4, 1.9e1, 6.7e3", "RPBE": "3.5e-4, 6.1e-1, 3.0e3, 3.4e5", "fastest_over_slowest": "7.1e3, 1.2e3, 1.6e2, 51"}, "descending by exchange": {"prefactor": "4.9e12, 4.9e12, 4.9e12, 4.8e12 (assumed to be that for hopping on the terrace, so these rates may be tenfold off or more)", "r²SCAN+rVV10": "3.8e-2, 2.6e1, 4.4e4, 2.7e6", "PBEsol": "2.9e-2, 2.1e1, 3.8e4, 2.4e6", "RPBE": "8.8e1, 1.3e4, 3.6e6, 8.4e7", "fastest_over_slowest": "3.0e3, 6.1e2, 96, 35"}}, "sites_and_saddles_in_r²SCAN+rVV10": {"terrace site": {"nearest_neighbours_A": "2 Pt at 2.45, 2 Pt at 2.46", "distance_beyond_the_edge's_row_A": -4.09, "height_over_the_edge's_row_A": 1.55, "most_displaced_atom_of_the_slab": "Pt, by 0.12 Å", "adatom's_Bader_charge_e": 0.66, "adatom's_Hirshfeld_moment_muB": 2.52, "cell's_moment_muB": 9.98, "change_in_the_work_function_eV": -0.29, "atoms_around_the_adatom_A": "Co 0.00 0.00 0.00; Pt -1.45 -1.22 -1.55; Pt 1.45 -1.22 -1.55; Pt 1.43 1.61 -1.17; Pt -1.43 1.62 -1.17; Pt 0.00 0.46 -3.27"}, "saddle on the terrace": {"energy_over_the_terrace_site_eV": 1.023, "nearest_neighbours_A": "2 Pt at 2.36", "distance_beyond_the_edge's_row_A": -4.07, "height_over_the_edge's_row_A": 1.95, "most_displaced_atom_of_the_slab": "Pt, by 0.14 Å", "adatom's_Bader_charge_e": 0.6, "adatom's_Hirshfeld_moment_muB": 2.41, "cell's_moment_muB": 0.64, "change_in_the_work_function_eV": -0.5, "adatom's_rough_share_of_the_motion_along_the_path": 0.95, "atoms_around_the_adatom_A": "Co 0.00 0.00 0.00; Pt 0.00 1.74 -1.59; Pt 0.00 -1.26 -2.00; Pt -2.77 -1.12 -1.99; Pt 2.77 1.61 -1.62; Pt 2.77 -1.13 -1.99; Pt -2.77 1.62 -1.62; Pt -1.37 0.51 -3.68; Pt 1.37 0.51 -3.68"}, "site at the brink": {"energy_over_the_terrace_site_eV": 0.157, "nearest_neighbours_A": "2 Pt at 2.45, 2 Pt at 2.47", "distance_beyond_the_edge's_row_A": -1.35, "height_over_the_edge's_row_A": 1.53, "most_displaced_atom_of_the_slab": "Pt, by 0.13 Å", "adatom's_Bader_charge_e": 0.63, "adatom's_Hirshfeld_moment_muB": 2.49, "cell's_moment_muB": 9.21, "change_in_the_work_function_eV": -0.33, "atoms_around_the_adatom_A": "Co 0.00 0.00 0.00; Pt -1.45 -1.20 -1.57; Pt 1.45 -1.20 -1.57; Pt 1.43 1.59 -1.24; Pt -1.43 1.59 -1.24; Pt 0.00 0.55 -3.31"}, "saddle of the descent by a hop": {"energy_over_the_terrace_site_eV": 1.246, "nearest_neighbours_A": "2 Pt at 2.37", "distance_beyond_the_edge's_row_A": 0.51, "height_over_the_edge's_row_A": 1.83, "most_displaced_atom_of_the_slab": "Pt, by 0.14 Å", "adatom's_Bader_charge_e": 0.54, "adatom's_Hirshfeld_moment_muB": 2.42, "cell's_moment_muB": 3.37, "change_in_the_work_function_eV": -0.63, "adatom's_rough_share_of_the_motion_along_the_path": 0.99, "atoms_around_the_adatom_A": "Co 0.00 0.00 0.00; Pt 1.50 -0.21 -1.82; Pt -1.51 -0.21 -1.81; Pt 0.00 1.63 -3.19; Pt 1.39 -2.91 -2.23; Pt -1.40 -2.91 -2.23; Pt 0.00 -1.19 -3.88"}, "saddle of the descent by exchange": {"energy_over_the_terrace_site_eV": 0.992, "nearest_neighbours_A": "1 Pt at 2.33, 1 Pt at 2.43, 1 Pt at 2.46, 1 Pt at 2.49", "distance_beyond_the_edge's_row_A": -0.59, "height_over_the_edge's_row_A": 0.48, "most_displaced_atom_of_the_slab": "Pt, by 1.62 Å, with its neighbours 1 Co at 2.33, 1 Pt at 2.52, 1 Pt at 2.68, 1 Pt at 2.77 Å", "adatom's_Bader_charge_e": 0.71, "adatom's_Hirshfeld_moment_muB": 2.39, "cell's_moment_muB": 7.24, "change_in_the_work_function_eV": -0.17, "adatom's_rough_share_of_the_motion_along_the_path": 0.49, "atoms_around_the_adatom_A": "Co 0.00 0.00 0.00; Pt -1.15 2.00 0.36; Pt -0.68 -2.22 -0.69; Pt 2.36 0.63 -0.32; Pt 0.76 -0.33 -2.35; Pt -1.93 -0.33 -2.27; Pt 0.77 2.43 -1.59; Pt 2.12 -2.06 -0.69; Pt -3.41 0.75 -0.34; Pt -2.09 2.50 -1.92; Pt -3.41 -2.05 -0.72"}, "site at the step's foot": {"energy_over_the_terrace_site_eV": -0.166, "nearest_neighbours_A": "2 Pt at 2.47, 1 Pt at 2.52, 1 Pt at 2.53, 1 Pt at 2.72", "distance_beyond_the_edge's_row_A": 2.83, "height_over_the_edge's_row_A": -0.18, "most_displaced_atom_of_the_slab": "Pt, by 0.15 Å", "adatom's_Bader_charge_e": 0.69, "adatom's_Hirshfeld_moment_muB": 2.45, "cell's_moment_muB": 7.18, "change_in_the_work_function_eV": -0.18, "atoms_around_the_adatom_A": "Co 0.00 0.00 0.00; Pt 1.49 -1.00 -1.69; Pt -1.49 -1.01 -1.69; Pt -1.41 1.70 -1.23; Pt 1.41 1.70 -1.22; Pt 0.00 -2.71 -0.24; Pt 0.00 0.53 -3.44; Pt 2.81 -2.84 -0.24; Pt -2.81 -2.85 -0.24"}, "saddle along the step's foot": {"energy_over_the_terrace_site_eV": 0.526, "nearest_neighbours_A": "1 Pt at 2.36, 1 Pt at 2.62, 1 Pt at 2.67, 1 Pt at 2.73", "distance_beyond_the_edge's_row_A": 2.4, "height_over_the_edge's_row_A": 0.31, "most_displaced_atom_of_the_slab": "Pt, by 0.30 Å", "adatom's_Bader_charge_e": 0.68, "adatom's_Hirshfeld_moment_muB": 2.45, "cell's_moment_muB": 3.19, "change_in_the_work_function_eV": -0.26, "adatom's_rough_share_of_the_motion_along_the_path": 0.97, "atoms_around_the_adatom_A": "Co 0.00 0.00 0.00; Pt -0.07 -0.54 -2.29; Pt -0.06 2.10 -1.56; Pt 1.32 -2.24 -0.62; Pt -1.44 -2.24 -0.63; Pt 2.75 -0.43 -2.01; Pt -2.87 -0.44 -2.02; Pt 2.69 2.21 -1.73; Pt -2.82 2.20 -1.73"}}, "clean_surface": {"work_function_eV": {"r²SCAN+rVV10": 5.72, "PBEsol": 5.71, "RPBE": 5.43}}, "free_atom": {"moment_muB": {"r²SCAN+rVV10": 3.0, "PBEsol": 3.0, "RPBE": 3.0}}, "notes_on_the_results": {"doubts": ["For the clean slab, the program warned in r²SCAN+rVV10 that it couldn't rule out a lower magnetic state."]}, "run_times": ["r²SCAN+rVV10 relaxation of a bulk metal in the DFT code (1 atoms): 10 s on 8 vCPUs (AMD EPYC).", "r²SCAN+rVV10 relaxation of a clean slab (80 atoms): 2,589 s on 16 vCPUs (AMD EPYC).", "search for sites and paths on the learned potential PET-OMat-S v1.0.0 (81 atoms): 209 s on 8 vCPUs (Intel Xeon).", "r²SCAN+rVV10 single points that steer the search in the DFT code, 9 runs (81 atoms): 36 to 50 s each on one H100.", "search for sites and paths on the learned potential PET-OMat-S v1.0.0, corrected to the DFT points so far, 4 runs (81 atoms): 221 to 292 s each on 8 vCPUs (AMD EPYC, Intel Xeon).", "r²SCAN+rVV10 points that settle a minimum, and its search for lower states, in the DFT code, 3 runs (81 atoms): 67 to 100 s each on one H100.", "r²SCAN+rVV10 points that settle a saddle, and its search for lower states, in the DFT code, 5 runs (81 atoms): 78 to 439 s each on one H100.", "r²SCAN+rVV10 single point of a clean slab, with the search for lower states, in the DFT code (80 atoms): 2,770 s on 16 vCPUs (Intel Xeon 6975P-C).", "r²SCAN+rVV10 states of a free atom in the DFT code (1 atoms): 275 s on 8 vCPUs (AMD EPYC).", "r²SCAN+rVV10 single points for the adatom's vibrations in the DFT code, 6 runs (81 atoms): 69 to 102 s each on one H100.", "PBEsol relaxation of a bulk metal in the DFT code (1 atoms): 7 s on 8 vCPUs (AMD EPYC).", "PBEsol relaxation of a clean slab, 2 runs (80 atoms): 91 to 442 s each on 16 vCPUs (AMD EPYC, Intel Xeon).", "PBEsol single point of a clean slab, with the search for lower states, in the DFT code (80 atoms): 520 s on 16 vCPUs (Intel Xeon).", "PBEsol states of a free atom in the DFT code (1 atoms): 26 s on 8 vCPUs (AMD EPYC).", "PBEsol points that settle a minimum, and its search for lower states, in the DFT code, 3 runs (81 atoms): 30 to 38 s each on one H100.", "PBEsol points that settle a saddle, and its search for lower states, in the DFT code, 4 runs (81 atoms): 55 to 110 s each on one H100.", "RPBE relaxation of a bulk metal in the DFT code (1 atoms): 8 s on 8 vCPUs (AMD EPYC).", "RPBE relaxation of a clean slab, 2 runs (80 atoms): 91 to 524 s each on 16 vCPUs (Intel Xeon, Intel Xeon 6975P-C).", "RPBE single point of a clean slab, with the search for lower states, in the DFT code (80 atoms): 491 s on 16 vCPUs (Intel Xeon).", "RPBE states of a free atom in the DFT code (1 atoms): 30 s on 8 vCPUs (AMD EPYC).", "RPBE points that settle a minimum, and its search for lower states, in the DFT code, 3 runs (81 atoms): 33 to 40 s each on one H100.", "RPBE points that settle a saddle, and its search for lower states, in the DFT code, 4 runs (81 atoms): 49 to 68 s each on one H100."]}